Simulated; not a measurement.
{"formula": "SnSiSe3", "space_group": "P2_1/c", "property": "point defect", "of": {"defect": "N on Se's site", "site": ["Se", "4e", 0.5102, 0.7237, 0.8065]}, "method": {"name": "r²SCAN+rVV10 supercell at one k-point, searched from several starting structures in PBEsol, corrected for its size, and set against HSE06's band edges", "program": "VASP 6.6.1, with our DFT code for the band edges and the permittivity, and pydefect 0.10.1 for the correction", "known_error": "Twenty-four acceptors' levels were 0.26 eV from measured ones on average, and mostly too deep, and localised holes were up to 0.8 eV too deep; formation energies were 0.5 eV off for Schottky and Frenkel pairs, nearly all in halides, and a like calculation of neutral oxygen vacancies was 0.8 eV off."}, "notes": ["N₂ is taken as no richer than at 1000 K and 1 bar, and all else is at 0 K.", "Only the nearest neighbours are listed, so longer bonds may be left out.", "The remaining notes are on the crystal's structure and ground state.", "The gap in r²SCAN+rVV10 is typically 20 to 30% too narrow, by our tests."], "caution": "Some of these results are doubtful; see the notes after them.", "values": {"host_band_gap_eV": 2.21, "stable_charges": [0, -1], "further_charges_may_be_stable": true, "transition_levels": [{"charges": "0/-1", "above_valence_band_eV": 0.33, "below_conduction_band_eV": 1.89}], "formation_energy_with_fermi_level_at_valence_band_top_eV": {"0": 2.35, "-1": 2.67}, "formation_energy_with_fermi_level_in_mid_gap_eV": 1.56, "growth_for_these_energies": {"favours_the_defect": "most", "chemical_potentials_from_elements_at_0_K_eV": {"N": -1.77, "Se": -0.37}, "in_equilibrium_with": ["the phases into which the crystal would decompose, in its place", "solid SiSe₂ (structure by analogy)", "solid SnSe from the Materials Project", "solid Si₃N₄ from the Materials Project", "solid SnSe₂ from the Materials Project"]}, "unpaired_electrons": {"0": 1, "-1": 0}}, "structure": {"cell": {"a": 7.502, "b": 10.893, "c": 7.007, "beta": 105.83}, "sites": [["Sn", "4e", 0.1307, 0.0617, 0.2821], ["Si", "4e", 0.3125, 0.7151, 0.4887], ["Se", "4e", 0.0481, 0.6756, 0.9072], ["Se", "4e", 0.23, 0.5156, 0.4224], ["Se", "4e", 0.5102, 0.7237, 0.8065]], "relaxed_in": "r²SCAN+rVV10", "starting_structure": "a calculated one from the Alexandria database"}, "ground_state": {"method": "r²SCAN+rVV10", "program": "our DFT code", "energy_above_hull_meV_per_atom": 10, "magnetic_order": "none"}, "notes_on_the_results": {"notes": ["Charges from +1 to −1 were calculated, in a supercell of 60 atoms whose images lie 10.9 Å apart. There, at one mean-value k-point, away from Γ, VASP relaxed eleven defect structures with PBEsol, and then, with r²SCAN+rVV10, the best at each charge that the defect held. A relaxation stops, often at its first step in the second functional, once it is predicted to gain under 4 meV more in the first or 8 meV in the second, and that gain is counted. One that runs out of steps may have up to 50 meV left. The size correction (after Kumagai and Oba) uses a static permittivity of 9 to 29 by axis. Of three sites it is on the one that is lowest at a charge of −1, by 0.36 and 0.57 eV in PBEsol. Its other charges were started only there, and on another site its levels may differ.", "Aligned by the mean electrostatic potential, HSE06's valence-band top lies 0.17 eV below r²SCAN+rVV10's, and its conduction-band bottom 0.19 eV above r²SCAN+rVV10's, whose gap is 1.84 eV with the supercell's settings. These values leave out spin–orbit coupling, which narrows the ground state's gap by 0.04 eV. Unless it is said below, a deep level stays put while those edges move, so its depth changes by that edge's shift.", "At the level (0/−1) the hole is localised on and around one Sn (one with 4 Se neighbours). Its energy is taken from the orbital that it empties, in the distorted cell with that orbital filled, since r²SCAN would spread it out, and moves with the valence-band top from r²SCAN to HSE06. In our tests holes that spread this far over their neighbours came out 0.2 to 0.3 eV too deep in a cell of the usual size. So this acceptor may really be shallow. It isn't known whether the defect can turn positive, since no starting structure put a second hole into the first one's distortion.", "At a charge of −1, it has 2 Si at 1.66 Å, where Se had 2 Si at 2.31 Å, and lies 0.6 Å off the site. At a charge of 0 the defect has the localised hole. 27% of its orbital is on one Sn, with 42% in all on four Se and 6% on another Sn, up to 5.5 Å away. The first Sn's 4 bonds to Se, of 2.75 to 3.15 Å, shorten by between 0.05 and 0.14 Å. The Sn moves 0.27 Å relative to those neighbours.", "These energies put the crystal 10 meV per atom above its competing phases of other formulas, which is within the functional's error, so it is taken as level with them, which narrows the chemical potentials' range or fixes them.", "The following capture's numbers are only for information, and aren't settled, since the carrier is loosely trapped, and in GaN such a one's emission came out 0.8 eV too low. At a charge of 0 the defect can capture an electron from the conduction-band bottom, which frees 1.88 eV. The atoms then move, by 5.4 amu^½ Å in mass-weighted distance, and give 0.38 eV to phonons, so the emission peaks at 1.50 eV. Of that relaxation, 0.12 eV is the correction for the cell's size, mostly for the ions' polarisation beyond it. The motion and its forces are only those within the cell. By the forces that set off that motion, the phonons' mean energy is 22 meV, and so the Huang–Rhys factor is 18. That makes the band 0.22 eV wide at half its height in the cold, and 0.34 eV at 300 K. The two states' parabolas cross 1.5 eV up, which is the classical barrier to capture without light. Any error in HSE06's gap passes into these energies."]}, "run_times": {"this_property": ["Our DFT code, r²SCAN single point (20 atoms, 20 k-points): 14 s on 4 vCPUs (AMD EPYC).", "Our DFT code, r²SCAN single point (20 atoms, 90 k-points): 15 s on 16 vCPUs (AMD EPYC).", "Our DFT code, r²SCAN single point with band energies, 6 runs (20 atoms): from 10 s (20 k-points, bands at 15 k-points) to 21 s (20 k-points, bands at 62 k-points) on 16 vCPUs, summing to 86 s.", "Our DFT code, r²SCAN single point with band energies (20 atoms, 20 k-points, bands at 4 k-points): 18 s on 4 vCPUs (AMD EPYC).", "Our DFT code, HSE06 single point with band energies (20 atoms, 20 k-points, bands at 4 k-points): 3.2 min on 32 vCPUs (Intel Xeon).", "Our DFT code, r²SCAN DFPT Γ-point phonons, permittivity and Born charges with their ground state (20 atoms, 36 k-points, further k-points of its own for the field's response): 4.3 min on 16 vCPUs (Intel Xeon).", "pydefect, finite-size charge corrections, 19 runs: 2 to 3 s each on 4 vCPUs, summing to 43 s.", "Its runs, timed or not, include those on the perfect crystal, and any on an element, but not those behind its hull of competing phases."]}}